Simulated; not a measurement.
{"formula": "Ca2ScGaS5", "space_group": "Cmc2_1", "property": "band gap", "method": {"name": "HSE06, without phonons or spin–orbit coupling, but for the values that name the coupling", "program": "dft", "known_error": "In our tests on 150 semiconductors to which it gave 1 to 4 eV, HSE06 missed the measured gap by 0.3 eV on average, and was up to about 1 eV too narrow in ionic ones."}, "notes": ["Coordinates of k are in the reciprocal axes of the conventional cell."], "values": {"band_gap_eV": 2.77, "gap_type": "indirect", "valence_top_at": "Γ", "conduction_bottom_at": "zone-boundary point k = (0, 1, 0)", "least_direct_gap_eV": 2.92, "least_direct_gap_at": "Γ", "band_gap_with_spin_orbit_eV": 2.76}, "structure": {"cell": {"a": 3.762, "b": 16.899, "c": 11.946}, "sites": [["Ca", "4a", 0, 0.1141, 0], ["Ca", "4a", 0, 0.1299, 0.3563], ["Sc", "4a", 0, 0.2108, 0.6486], ["Ga", "4a", 0, 0.4425, 0.2409], ["S", "4a", 0, 0.0482, 0.6309], ["S", "4a", 0, 0.289, 0.0045], ["S", "4a", 0, 0.3119, 0.3007], ["S", "4a", 0, 0.3567, 0.6725], ["S", "4a", 0, 0.497, 0.9045]], "relaxed_in": "r²SCAN", "starting_structure": "a calculated one from the Alexandria database"}, "ground_state": {"method": "r²SCAN", "program": "dft", "energy_above_hull_meV_per_atom": 31, "band_gap_eV": 2.12, "magnetic_order": "none"}, "notes_on_the_results": {"notes": ["The gap with spin–orbit coupling is HSE06's, less the 0.01 eV that the coupling takes from the gap in r²SCAN on this structure."]}, "run_times": {"this_property": ["HSE06 single point with band energies (18 atoms, 24 k-points, bands at 2 k-points): 38 s on 16 vCPUs (AMD EPYC).", "r²SCAN+SOC single point with band energies (18 atoms, 24 k-points, with a search for the band edges over many further k-points): 1.7 min on 16 vCPUs (AMD EPYC).", "Together these used 38 vCPU-minutes.", "Of these, the runs added for a study of the band edges with spin–orbit coupling (methods run: r²SCAN+SOC) used 27 vCPU-minutes.", "A calculation may also rest on runs that weren't added for it."]}}